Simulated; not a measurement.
{"formula": "Sc6Ni5Sn", "space_group": "Cmmm", "property": "optical response and colour of a metal", "method": {"name": "r²SCAN", "program": "dft", "known_error": "In our tests on 21 metals, its reflectance near 633 nm missed the measured one by 4 percentage points in the median, but by 19 to 28 in copper, TiN and AuAl₂, and in an earlier test by 38 in VN."}, "notes": ["The spectrum is that of independent particles, without local fields or spin–orbit coupling. The free electrons' damping isn't calculated, but taken as 0.1 eV. The transitions between bands are smeared by 0.1 eV, and their lifetimes, which would smooth peaks and dips, are left out.", "A reflectance is a flat surface's at normal incidence, and the colour is that of its mirror reflection in daylight. They and ε are means over polarisations. The film is free-standing and has that mean ε, and the sunlight is AM1.5G. The sphere is far smaller than the wavelength, and a value for a range is a mean over photon energy. The dip is the lowest clear local minimum from 390 to 750 nm, and its place is only rough.", "The lowest plasmon is taken as the first energy at which ε₁ rises through zero with an ε₂ under 2, or under 5 if that zero is sharp. The strongest peak of energy loss can lie far higher. Over 8 eV ε₁ often grazes zero, so the plasmon can be many eV wide, and another zero could have counted. Its energy hasn't been tested against measurement."], "structure": {"cell": {"a": 4.558, "b": 13.664, "c": 6.46}, "sites": [["Sc", "4k", 0, 0, 0.2289], ["Sc", "8n", 0, 0.3248, 0.2422], ["Ni", "2b", 0.5, 0, 0], ["Ni", "4i", 0, 0.1641, 0], ["Ni", "4j", 0, 0.1579, 0.5], ["Sn", "2c", 0.5, 0, 0.5]], "relaxed_in": "r²SCAN", "starting_structure": "a calculated one from the Alexandria database"}, "values": {"unscreened_plasma_energy_of_free_electrons_eV": 4.32, "least_unscreened_plasma_energy_over_polarisations_eV": 4.03, "polarisation_of_plasmon_and_onset": "along c", "lowest_plasmon_eV": 13.74, "interband_onset_eV": null, "reflectance_percent": {"450 nm": 43, "550 nm": 38, "633 nm": 36, "650 nm": 35}, "permittivity_at_633_nm": {"ε1": 3.6, "ε2": 9.3}, "dip_in_reflectance": {"wavelength_nm": 690, "reflectance_percent": 34}, "interband_ε2": {"0.5 eV": 68, "0.75 eV": 27, "1 eV": 13, "1.25 eV": 7.9, "1.5 eV": 5.8, "2 eV": 9.3, "3 eV": 12, "5 eV": 9.8}, "colour_CIELAB": {"L*": 68, "a*": 0, "b*": -6, "C*": 6}, "sunlight_absorbed_by_an_opaque_piece_percent": 44, "daylight_through_a_10_nm_film_percent": 39, "width_of_hyperbolic_range_eV": 0.0, "absorption_of_a_small_sphere_in_water_um2_per_um3": {"400 to 700 nm": 16, "700 to 1350 nm": 12}, "mean_interband_ε2_from_800_to_2500_nm": 19}, "ground_state": {"method": "r²SCAN", "program": "dft", "energy_above_hull_meV_per_atom": 79, "magnetic_order": "none"}, "notes_on_the_results": {"notes": ["The free electrons' plasma energy is 4.32 eV (4.1 along a, 4.0 along b and 4.8 along c). The plasmon is given for light polarised along c, where the crystal conducts best. That polarisation's ε₁ first rises through zero at 1.65 eV, but with an ε₂ of 6.5 that is too damped to count as a plasmon. The lowest zero that is sharp, or has little loss, is the plasmon at 13.74 eV.", "Up to 8 eV, the mean ε₂ of the transitions between bands has a local peak of 14 at 3.4 eV. For light polarised along c, the ε₂ of the transitions between bands is already over 1 at 0.3 eV, the lowest energy that is looked at, so no onset is given. A clear window, in which it stays under 1 just above the plasmon, is looked for only where the plasmon lies under 5 eV.", "Between 0.5 and 5 eV, a small sphere of it in water absorbs with its most prominent peak at 1.56 eV, where its cross-section for each volume is 26 μm² per μm³ and ε is −2.8 + 6.1i for the polarisation that absorbs most. By 5 eV that cross-section has risen further, to 54. The sphere's plasmon needs ε₁ near −3.5 and a small ε₂.", "From 4.21 eV to 4.42 eV, ε₁ is negative for one polarisation and positive for another, and that is the widest of several such stretches. But to count as hyperbolic it has to be larger in size than ε₂ in both, and no such range is 0.05 eV wide. Within that stretch it comes nearest at 4.32 eV, where ε is −0.15 + 11i along a, 0.44 + 11i along b and −0.66 + 10i along c."]}, "run_times": {"this_property": ["r²SCAN single point with independent-particle optics (12 atoms, 320 k-points, 80-point k-mesh for the optics, 202 bands, k·p interpolation between the k-points): 3.0 min on 4 vCPUs (Intel Xeon)."]}}